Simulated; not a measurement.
{"formula": "C16H14N2O3S2", "space_group": "P-1", "property": "refractive index and optical absorption", "method": {"name": "r²SCAN+rVV10 by independent particles, moved to HSE06's gap, without excitons, local fields, phonons or spin–orbit coupling", "program": "dft", "known_error": "In our tests on three crystals of molecules or rare-gas atoms the refractive index was 6 to 9% too high, partly because their relaxed cells are denser than the measured ones."}, "notes": ["Local fields, which are strong in a molecule or a molecular ion, would lower the index most along its bonds, and can halve the birefringence, though they hardly changed a carbonate's.", "The onsets rest on HSE06's gap, which is too narrow in such crystals, and leave out excitons, which lower a real edge and so take back much of that error, or reverse it. In our two tests, that gap lay 0.3 and 0.4 eV above the measured edge of absorption.", "Coordinates of k are in the reciprocal axes of the conventional cell.", "The remaining notes are on the crystal's structure and ground state.", "In a crystal of molecules, the gap in r²SCAN+rVV10 was typically 35 to 45% narrower than by G₀W₀ in our tests."], "values": {"refractive_index_at_long_wavelengths": 1.84, "electronic_permittivity": 3.37, "refractive_index_at_589_nm": 1.9, "refractive_index_at_589_nm_by_polarisation": {"at 29° from a": 1.72, "at 42° from c": 1.87, "at 46° from b": 2.11}, "birefringence_at_long_wavelengths": 0.329, "birefringence_at_589_nm": 0.392, "abbe_number": 16, "onset_of_direct_absorption_at_1_per_μm_eV": 3.57, "onset_above_band_gap_eV": 0.06, "onset_of_direct_absorption_at_10_per_μm_eV": 3.62, "direct_absorption_at_589_nm_per_μm": 0, "efficiency_of_an_ideal_solar_cell_0.5_μm_thick_by_direct_absorption_percent": 1.0}, "structure": {"cell": {"a": 7.033, "b": 7.729, "c": 13.938, "alpha": 83.02, "beta": 88.18, "gamma": 82.29}, "sites": [["C", "2i", 0.0223, 0.0304, 0.3584], ["C", "2i", 0.1504, 0.1423, 0.9652], ["C", "2i", 0.1634, 0.4583, 0.8995], ["C", "2i", 0.1672, 0.6829, 0.3529], ["C", "2i", 0.2246, 0.5119, 0.6015], ["C", "2i", 0.2301, 0.5279, 0.4998], ["C", "2i", 0.2593, 0.2915, 0.9303], ["C", "2i", 0.2636, 0.5955, 0.8633], ["C", "2i", 0.305, 0.3591, 0.6546], ["C", "2i", 0.3205, 0.3822, 0.455], ["C", "2i", 0.3195, 0.4071, 0.3528], ["C", "2i", 0.3962, 0.2165, 0.6093], ["C", "2i", 0.4046, 0.2288, 0.5101], ["C", "2i", 0.4373, 0.5995, 0.1096], ["C", "2i", 0.4599, 0.2656, 0.9263], ["C", "2i", 0.4633, 0.5644, 0.8581], ["H", "2i", -0.0036, 0.1852, 0.9672], ["H", "2i", 0.0083, 0.4819, 0.9025], ["H", "2i", -0.0049, 0.8427, 0.686], ["H", "2i", 0.1117, -0.0065, 0.6041], ["H", "2i", 0.1346, 0.0268, 0.4109], ["H", "2i", 0.1566, 0.6223, 0.6365], ["H", "2i", 0.1939, 0.0845, 0.0379], ["H", "2i", 0.1783, 0.0395, 0.9173], ["H", "2i", 0.188, 0.7244, 0.8395], ["H", "2i", 0.2994, 0.3479, 0.7328], ["H", "2i", 0.2825, 0.6202, 0.1145], ["H", "2i", 0.4606, 0.0994, 0.6535], ["H", "2i", 0.4783, 0.1241, 0.4726], ["H", "2i", 0.4638, 0.863, 0.0498], ["O", "2i", 0.2157, 0.2937, 0.1615], ["O", "2i", 0.4121, 0.2698, 0.3086], ["O", "2i", 0.4732, 0.9006, 0.8176], ["N", "2i", 0.1544, 0.6804, 0.4469], ["N", "2i", 0.2424, 0.549, 0.3019], ["S", "2i", 0.0923, 0.8727, 0.2751], ["S", "2i", 0.4116, 0.2641, 0.1906]], "relaxed_in": "r²SCAN+rVV10", "starting_structure": "a measured one from the Crystallography Open Database"}, "ground_state": {"method": "r²SCAN+rVV10", "program": "dft", "energy_above_hull_meV_per_atom": 232, "magnetic_order": "none"}, "notes_on_the_results": {"notes": ["Every transition is moved up by 0.71 eV, which makes the least direct gap 3.57 eV, as in HSE06. The band gap in HSE06 is 3.51 eV, and without phonons nothing is absorbed between the two.", "The transition across r²SCAN+rVV10's least direct gap, at the zone-boundary point k = (0.5, 0, 0.5), is forbidden or nearly so: its Kane energy 2|p|²/m is under 0.01 eV. The first transition at that point whose mean Kane energy is 1 eV or more lies 0.98 eV higher. But absorption is strong just above that gap, so the transition across the least direct gap doesn't describe the edge.", "Some polarisation reaches 1 per μm at 3.57 eV, and each has done so by 4.32 eV. But they don't all reach it at once until 4.53 eV.", "Up to 11 eV, the mean ε₂, smoothed by 0.1 eV, has 5 peaks, of which the lowest in energy and the most prominent are 1.3 at 3.7 eV, 4.9 at 4.6 eV, 4.1 at 5.4 eV and 1.5 at 8.2 eV."]}, "run_times": {"this_property": ["HSE06 single point with band energies (74 atoms, 12 k-points, bands at 7 k-points): 24 s on 32 vCPUs (AMD EPYC).", "r²SCAN+rVV10 single point with independent-particle optics (74 atoms, 24 k-points, 12-point k-mesh for the optics, 298 bands, k·p interpolation between the k-points): 43 s on 16 vCPUs (AMD EPYC).", "r²SCAN+rVV10 single point with independent-particle optics (74 atoms, 24 k-points, 1 k-point for the optics, 104 empty bands): 49 s on 16 vCPUs (Intel Xeon).", "Together these used 37 vCPU-minutes."]}}